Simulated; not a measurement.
{"film": "amorphous In–Ga–Zn oxide (In:Ga:Zn = 1:4:1)", "defect": "one F in place of an O", "series": "F atoms in place of O in amorphous In–Ga–Zn oxide (In:Ga:Zn = 1:4:1), from site to site", "method": "Plane-wave PAW DFT in our DFT code, at the one k-point (¼, ¼, ¼) and at the film's own fixed lattice. r²SCAN found the structures, with the middle of a smooth cutoff at 330 eV in the searches and then at 540 eV. HSE06, DD-PBE0 and HISS are single points at those structures, at 510 eV. DD-PBE0 has 1/ε∞ = 0.294 of exact exchange, by the film's calculated ε∞, and HISS is a double range-separated hybrid. An even number of electrons was relaxed without spin, and then tested for a lower magnetic state in r²SCAN, but not in the hybrids. \"HSE06, relaxed\" is no single point, but has each structure converged again in HSE06. At each charge DFT relaxed starting structures about the site. Where a first round of those gave a form of the wanted sort, with an even number of electrons, a learned potential proposed more. The lowest form of that sort was taken, which needn't be the lowest in the cell. Where hops were searched, it then settled, step by step, into any lower minimum that it reaches with its charge kept, either over less than 0.2 eV or, if that minimum is no hop away, by a way no higher than its lowest hop. The film wasn't annealed about it. At +1 it's the ion F⁻ at the chosen O's site, or within 2.5 Å of it. At −1, r²SCAN searched for a form that traps two further electrons on metals, of which one lies within 4.2 Å of that site or of the ion. Where there is none, or the level (+1/−1) lies over the conduction edge, it's a shallow donor as far as this search shows, and any such trap is at most metastable. Its starts had the ion at or beside its site, so that form and level are for an ion that has had no time to diffuse away. Parting into a neutral vacancy and a distant ion is often lower, and is estimated apart, where both were calculated. That adds the vacancy's formation energy to that of the added ion that is its cell's lowest in r²SCAN, with no interaction or barrier. Charge 0 wasn't searched, since all three traps of one electron that we tested gave it to the band in a larger cell. A formation energy has the Fermi level at the same method's conduction edge, counts F from ½F₂ and O from ½O₂ at rest, and has Kumagai and Oba's correction for a charge's images. A level (q/q′) is the Fermi level at which those charges' lowest forms tie. Unless they say otherwise, levels are counted from the same method's conduction edge in the perfect cell, with its atoms at rest, so a positive one is in the band. The valence edge is that cell's highest filled level, and a level under it means that the holes would rather be in the band. Two charges' forms may lie at different places, and what is calculated from both then includes the energy of that move. The edges are from a 2×2×2 mesh through Γ. Electrons that spread over more than a quarter of the atoms are the band's, and give no value. Atoms' charges and spins, lengths and harmonic wavenumbers are r²SCAN's, the last with all but the defect's own atoms held. A free energy adds the ideal gases, those atoms' modes and an O₂'s spin states, less the chosen O's three modes for each O of the film that those atoms include or replace, and no other change in the film's vibrations or edges. To see whether the glass itself had relaxed, each of r²SCAN's forms was undone and relaxed, which can miss a gain. A form one hop away wasn't, and may include one. It's the end of a hop that was recorded, and others may end lower. In, Ga and Zn count as bonded to O, F or N within 2.65, 2.35 and 2.5 Å, and to Cl within 0.35 more. Two anions are bonded within 2.1 Å, or 2.3 with Cl. A metal's count of O leaves out an added O₂. Its bond to O is broken or made if it passes that length by 0.15 Å on both sides. Coordinates are in Å from the middle of the defect's anions, or from the O that has most of a lone hole, as are a form's distances to the chosen site and to other forms. The film's change leaves out any atom that is added or taken out, with its bonds.", "film's_making": "The film is modelled by 8 cubic, periodic and stoichiometric cells of 174 atoms, with no surface and no hydrogen of their own. A learned potential cooled each from a melt, at 10 K/ps from 1,900 to 700 K, at no pressure. r²SCAN relaxed the cells to zero pressure, though a cube keeps a shear stress of about 1 GPa, and aged them: it put a vacancy (neutral, and +2) or a proton at each O, or a hydride beside each metal atom, relaxed, undid that and relaxed again, and kept any form that was over 0.04 eV lower with no O–O or metal–metal bond. A wider search can still find lower ones. A sputtered or ALD film isn't made so, and its structure may differ.", "known_errors": "At 30 sites of ten such defects in three compositions, r²SCAN's search was repeated with up to twice the starts and other random shakes. Of their 55 forms, 51 kept their energy within 0.05 eV. The other four differed by 0.3 to 0.5 eV (20 to 35% of r²SCAN's mean gap), two each way, so a search can miss a lower form. The two that fell were among the five traps beside F or Cl, so the level (+1/−1) may well be too high, there by 0.15 eV. In cells four times as large, relaxed again in r²SCAN at the lower cutoff and with no new search, 55 formation energies moved by 0.13 eV, and 39 levels by 0.12 (root mean squares; both about 9% of that gap). Those of charged added O, of two holes and of two trapped electrons moved by up to 0.5. At the same structures, 16 r²SCAN levels differed in VASP by 0.04 eV, and 47 formation energies by 0.08 (root mean squares; 3 and 6% of that gap). From each method's conduction edge, 27 two-electron levels of added O, and of N, F or Cl in an O's place, lay on average 0.60 eV higher in r²SCAN than in the RPA with G₀W₀'s edge, and 0.42 higher in HSE06 (20 and 14% of G₀W₀'s gap). DD-PBE0's and HISS's differed from the RPA's by 2 and 4% of it (root mean squares).", "lab_check": "No energy or level of this defect in an amorphous film was compared with a measurement, so those and their trends with composition are unchecked. In crystals, the enthalpies of making ZnF₂ and GaF₃ from their metals' oxides and F₂, with O₂ given off, were compared with measured ones, at 298 K and with r²SCAN's harmonic modes. HSE06's were 2.5% off (0.05 eV for each F; a root mean square), within our bar of 0.2 eV, r²SCAN's and DD-PBE0's 3%, and HISS's 6%. In crystalline In₂O₃ and ZnO, r²SCAN's search found no form that traps further electrons. That agrees with measured films of In₂O₃ and (Mg,Zn)O, in which F is a shallow donor, though most of their F gives no carrier. HSE06's gap of amorphous InGaZnO₄ is 21% under measured ones, and DD-PBE0's and HISS's are 8 to 9% over.", "cell": {"atoms": "In12 Ga48 Zn12 O102", "side_Å": 12.89, "film's_density_g/cm³": 5.53}, "site": "cell 7, site 170 (Ga2Zn), an O that was chosen at random, apart from its cell's others", "that_O_in_the_perfect_film": {"its_metals_(and_how_many_O_each_has)": "Ga at 1.82 Å (4 O), Ga at 1.83 Å (4 O), Zn at 2.02 Å (5 O)", "Bader_charge_e": -1.3, "electron's_potential_energy_over_the_mean_at_O_eV": -0.06, "atoms_within_3.5_Å_of_it_xyz": "O 0.00 0.00 0.00; Ga 1.54 0.41 -0.87; Ga -1.34 1.19 0.35; Zn -0.19 -1.83 0.85; O 1.33 -1.19 2.13; O -1.69 -2.28 -0.55; O 1.06 0.91 -2.62; O -1.49 2.37 -1.07; O -3.03 0.56 -0.08; O 2.89 -0.88 -0.64; O -1.46 1.86 2.05; O 2.46 2.00 -0.62; O 0.98 -3.29 0.05; O 0.41 -2.02 -2.79"}, "cell's_gap_eV": {"r²SCAN": 1.79, "HSE06": 2.99, "DD-PBE0": 4.14, "HISS": 3.94, "HSE06, relaxed": 3.04}, "calculated_static_permittivity_in_the_correction": 11.9, "charges": [{"charge": "+1", "starting_structures": "22", "it_is": "a fluoride ion", "its_anions": [{"atom": "F", "its_metals_(and_how_many_O_each_has)": "Ga at 1.84 Å (4 O), Ga at 2.09 Å (4 O), Zn at 2.39 Å (4 O)", "Bader_charge_e": -0.78}], "from_the_chosen_site_Å": 1.42, "film's_change": {"furthest_move": "O by 1.91 Å", "move_over_0.5_Å": "16 O, 3 Zn, 1 In and 7 Ga", "bonds_broken": "4 In–O, 10 Ga–O and 4 Zn–O", "bonds_made": "1 In–O, 8 Ga–O and 4 Zn–O"}, "atoms_within_3.5_Å_xyz": "F 0.00 0.00 0.00; Ga 0.86 -0.74 -1.45; Ga -2.02 -0.52 -0.17; Zn -0.63 1.81 1.43; O -1.09 -1.97 -1.10; O -2.04 0.36 1.46; O 2.03 0.78 -1.50; O -2.20 0.84 -1.44; O -0.47 2.88 -0.23; O 0.62 1.14 2.68; O 0.69 -2.47 1.56; O 2.16 -1.94 -0.98; O 0.25 -0.34 -3.17; Ga 3.12 1.13 -0.02; Zn -0.63 -3.25 0.38; Ga -1.53 2.56 -1.67", "its_own_atoms'_wavenumbers_cm⁻¹": [499, 312, 191], "formation_energy_eV": {"r²SCAN": -0.74, "HSE06": -0.47, "DD-PBE0": 0.01, "HISS": -0.07, "HSE06, relaxed": -0.46}, "of_which_the_images'_correction_in_r²SCAN_eV": 0.12, "to_add_for_a_free_energy_eV": {"against": "1 bar of F₂ and 0.2 bar of O₂"}}, {"charge": "−1", "starting_structures": "40, of which 18 shared their charge with a band, or had no bond to hold it", "it_is": "a fluoride ion, with two electrons trapped near it", "its_anions": [{"atom": "F", "its_metals_(and_how_many_O_each_has)": "Ga at 2.09 Å (4 O), Zn at 2.15 Å (4 O), Zn at 2.27 Å (4 O)", "Bader_charge_e": -0.82}], "trapped_electrons": {"of_the_highest_filled_level": "Ga with 3 O has 20% (and gains 0.70 e), Ga with 3 O has 15% (and gains 0.52 e)", "closest_of_those_metals": "Ga–Ga at 2.60 Å, against 3.23 in the perfect film"}, "from_the_chosen_site_Å": 2.8, "film's_change": {"furthest_move": "O by 1.16 Å", "move_over_0.5_Å": "1 O", "bonds_broken": "1 In–O"}, "atoms_within_3.5_Å_xyz": "F 0.00 0.00 0.00; Ga 0.10 1.42 1.54; Zn -1.21 -0.47 -1.71; Zn 1.78 -1.21 -0.73; O -0.68 1.25 -2.16; Ga 0.98 1.84 -1.53; O 1.08 0.07 2.38; O 0.73 2.52 0.20; O 1.05 -2.34 0.61; Zn 0.24 -1.64 2.18; O 0.48 -1.56 -2.21; O -1.70 1.14 1.86; O -2.82 -0.89 -0.71; In -2.89 -0.46 1.25; O 3.25 -0.34 0.35; O -1.62 -2.22 1.85", "its_own_atoms'_wavenumbers_cm⁻¹": [343, 295, 160], "trapped_electrons'_Kohn–Sham_level_from_the_conduction_edge_eV": {"r²SCAN": -1.46, "HSE06": -2.21, "DD-PBE0": -3.25, "HISS": -2.89, "HSE06, relaxed": -2.22}, "formation_energy_eV": {"r²SCAN": 0.66, "HSE06": 0.56, "DD-PBE0": 0.12, "HISS": 0.39, "HSE06, relaxed": 0.53}, "of_which_the_images'_correction_in_r²SCAN_eV": 0.1, "to_add_for_a_free_energy_eV": {"against": "1 bar of F₂ and 0.2 bar of O₂"}}], "between_the_charges'_forms_in_r²SCAN_Å": {"+1 and −1": 3.5}, "levels_from_the_conduction_edge_eV": {"(+1/−1)": {"r²SCAN": 0.7, "HSE06": 0.52, "DD-PBE0": 0.05, "HISS": 0.23, "HSE06, relaxed": 0.49}}, "stablest_of_these_charges_at_the_conduction_edge,_before_any_hop": {"r²SCAN": "+1", "HSE06": "+1", "DD-PBE0": "+1", "HISS": "+1", "HSE06, relaxed": "+1"}, "those_methods_agree_on_it": true, "formation_energy_of_this_site's_bare_vacancy,_before_any_settling_elsewhere,_by_charge_eV": {"+2": {"r²SCAN": 5.17, "HSE06": 5.38, "DD-PBE0": 6.36, "HISS": 6.31, "HSE06, relaxed": 5.42}, "0": {"r²SCAN": 3.91, "HSE06": 3.8, "DD-PBE0": 3.9, "HISS": 4.28, "HSE06, relaxed": 3.79}}, "if_it_parts_into_that_vacancy_and_a_distant_ion": {"added_ions_compared_in_this_cell": 2, "formation_energy_of_the_lowest_at_−1_eV": {"r²SCAN": -3.78, "HSE06": -3.78, "DD-PBE0": -4.34, "HISS": -4.47, "HSE06, relaxed": -3.81}, "its_sum_with_the_neutral_vacancy's_eV": {"r²SCAN": 0.13, "HSE06": 0.01, "DD-PBE0": -0.44, "HISS": -0.19, "HSE06, relaxed": -0.02}, "that_sum_over_the_searched_form_at_−1_eV": {"r²SCAN": -0.53, "HSE06": -0.55, "DD-PBE0": -0.56, "HISS": -0.58, "HSE06, relaxed": -0.54}, "level_(+1/−1)_with_that_sum,_from_the_conduction_edge_eV": {"r²SCAN": 0.43, "HSE06": 0.24, "DD-PBE0": -0.23, "HISS": -0.06, "HSE06, relaxed": 0.22}}, "notes": ["At charge +1, this is the form into which it settled while its hops were searched, 0.68 eV under the first search's lowest in r²SCAN. ", "At charge −1 the ion lies 2.8 Å from its site, so that form may be better seen as an added ion near a neutral vacancy.", "At charge +1, it settled outside the places or the bonding that were searched, and the values are for where it went.", "At charge +1, the film doesn't go back once the defect is undone, but in r²SCAN stays 0.22 eV over where it began.", "In r²SCAN, HSE06, DD-PBE0, HISS and relaxed HSE06 it's a shallow donor here, unless the ion can leave its site behind, and this form at −1 is at most metastable."], "note_on_the_runs": "A run of rough relaxations has up to four, with the time of all and the steps of the longest.", "run_times": ["rough r²SCAN relaxations of a search, in our DFT code, 34 runs (174 atoms): 122 to 1,982 s each on 4 vCPUs (AMD EPYC, AMD EPYC 9755, Intel Xeon).", "relaxations with a learned potential, and not DFT (174 atoms): 5 s on one shared H100.", "r²SCAN relaxation and single point, in our DFT code, 5 runs (174 atoms): 138 to 490 s each on 8 vCPUs (AMD EPYC, Intel Xeon).", "single points in HSE06, DD-PBE0, HISS, with the search for lower states, in our DFT code, 3 runs (174 atoms): 40 s each on one H100.", "HSE06 relaxation and single point, in our DFT code, 3 runs (174 atoms): 22 to 27 s each on one H100.", "r²SCAN force constants by finite differences, in our DFT code, 4 runs (174 atoms): 170 to 451 s each on 8 vCPUs (AMD EPYC, Intel Xeon).", "the molecule F₂ in each method, with its modes, in our DFT code (2 atoms): 341 s on 8 vCPUs (Intel Xeon).", "the molecule O₂ in each method, in our DFT code (2 atoms): 68 s on one H200.", "rough r²SCAN relaxations of a search, in our DFT code (174 atoms): 8 s on one H200.", "r²SCAN relaxation and single point, in our DFT code (174 atoms): 13 s on one H200.", "single points in HSE06, DD-PBE0, HISS, with the search for lower states, in our DFT code (174 atoms): 37 s on one H200.", "HSE06 relaxation and single point, in our DFT code (174 atoms): 23 s on one H200.", "single points in r²SCAN, HSE06, DD-PBE0, HISS, with the search for lower states, in our DFT code (174 atoms): 114 s on one H200.", "single points in HSE06, with the search for lower states, in our DFT code (174 atoms): 35 s on one H200."]}